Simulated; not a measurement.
{"material": "amorphous SiO₂/largely crystalline HfO₂ with an oxide layer of 75% Ti and 25% Nb", "family": "dipole layers between amorphous silica and largely crystalline hafnia", "design": {"dopant": "Ti", "codopant": "Nb", "share": 25}, "added_cations_1e14_per_cm2": {"Nb": 1.81, "Ti": 5.44}, "method": "Learned potentials made this structure. NEP89 quenched the two films, and PET-MAD relaxed them, and then, with every mass set to 25 u, melted the middle of the stack at 5000 K, held it at 3200 K for 4.5 ps, cooled it to 1400 K in 9 ps and then to 100 K, and relaxed it. r²SCAN at 500 eV (PAW, Γ point, dipole correction) then relaxed it for up to 12 steps, towards 0.12 eV/Å. Atoms tagged 0 stayed where the potentials put them, and those tagged 2 moved as one body. The undoped stacks' and crystalline oxides' values were calculated beforehand in the DFT code, with the same PAW files. A threshold shift is the vacuum step of a blank, which is the same stack with a layer of HfO₂, less this stack's.", "check_against_measurements": "This method missed its check: for six elements, differences between mean shifts were 0.32 V off, where 0.25 was allowed and predicting no change gives 0.44. That supports a large change's direction, and not its size. The other quantities are unchecked. No measured shift was compared for Nb. Measured with Ti alone, in other stacks: about +0.25 V for 1 nm of its oxide (Maeng et al., Applied Physics Letters 96, 082905, 2010).", "limits": "There is no silicon channel, gate metal or fixed charge, and the layer was put at the interface by hand. The potentials have no explicit long-range electrostatics. PET-MAD's energies favour large dipoles more than r²SCAN's do, so it probably exaggerates differences between layers. The slab's free faces can set its gap. The melt's height is fixed by an assumed volume for each oxide, which the added thickness mostly repeats.", "note": "This is one small glass. Its step scatters from glass to glass by 0.6 to 1.2 V, depending on the layer, so only the mean of many is a prediction. A state's shares are as the DFT code divides it among the atoms, and another division would give other shares.", "zero_of_the_shifts": "The blank only adds HfO₂ to HfO₂, which should shift nothing, yet its vacuum step lies 0.26 ± 0.05 V from that of the stack with no layer, for an unknown cause. So the zero of these shifts is unsure by about that much, and those from the blank were mostly more negative than the measured ones. This layer's mean shift is negative from the blank and positive from the stack with no layer, so the calculation doesn't show which way it moves a threshold.", "threshold_shift_of_all_cells_V": {"mean": -0.107, "standard_error": 0.066, "cells": 125, "mean_from_the_stack_with_no_layer": 0.155}, "r2SCAN": {"vacuum_step_hafnia_less_silica_eV": -1.966, "slab_gap_eV": 3.404, "highest_filled_state_shares": {"O": 0.95, "Si": 0.04, "Hf": 0.01, "Nb": 0.0, "Ti": 0.0}, "lowest_empty_state_shares": {"O": 0.27, "Si": 0.01, "Hf": 0.02, "Nb": 0.38, "Ti": 0.33}, "threshold_shift_V": 1.082, "largest_force_left_eV_per_angstrom": 0.101, "dopants": {"Nb": {"effective_coordination_number": 4.38, "oxygen_bond_angstrom": 1.896, "share_of_its_oxygens_on_Si": 0.1, "share_of_its_oxygens_on_Hf": 0.5}, "Ti": {"effective_coordination_number": 4.13, "oxygen_bond_angstrom": 1.849, "share_of_its_oxygens_on_Si": 0.19, "share_of_its_oxygens_on_Hf": 0.67}}, "Si_O_Si_bridges": 44, "oxygens_on_one_Si": 9, "O_O_bonds": 0}, "structure_from_the_learned_potentials": {"cell_angstrom": [10.5, 10.5, 29.0], "elements": "O Si O O O O Si O O O Si O O Si O O Si Si Si O O Si O O O Si Si O Si O O O Si O O Si Si O O Si O Si O Si O O O O Si Si O O Si O O Si O O Si O O O O O O O Si O O O Si O O O Hf O O O O O Hf O O Hf O O Hf O O O Hf O O O Hf O O O Hf O Hf O O O O O O O O O O O Hf O O Hf Hf Hf O O Hf O O Hf Hf Hf Hf Hf Hf Hf O O O Hf Hf Hf O O O O O O Hf O O O Nb O O O O O Ti Ti O Ti O O O O O Ti O Ti O O O Nb Ti", "tags": "0100100010110011011101001011001101001001100010000001001000010111011011111122122211121122122121122121112221121222221121222221212221111111211112121111111111111111111111111", "positions_angstrom": [[7.891, 5.193, 6.412], [9.393, 1.741, 10.35], [6.822, 0.282, 8.142], [1.609, 0.13, 8.092], [1.72, 1.56, 10.447], [0.536, 1.276, 5.971], [8.693, 3.921, 7.076], [8.406, 7.182, 8.113], [3.387, 9.637, 11.876], [0.491, 7.145, 8.006], [9.155, 4.61, 10.21], [7.842, 1.826, 9.941], [2.058, 3.404, 5.462], [9.74, 7.282, 9.052], [9.861, 6.082, 10.142], [6.878, 8.641, 10.01], [4.563, 2.6, 8.351], [2.404, 8.376, 11.515], [2.572, 6.992, 14.203], [8.014, 4.785, 11.331], [5.439, 8.671, 7.845], [9.875, 9.337, 11.267], [3.94, 5.146, 5.323], [1.858, 6.798, 5.733], [2.085, 5.125, 9.426], [4.308, 0.776, 6.022], [7.257, 5.35, 12.667], [0.894, 8.961, 11.657], [6.03, 9.64, 8.996], [7.02, 7.79, 5.939], [5.992, 9.339, 12.303], [5.077, 1.281, 12.237], [7.302, 1.797, 8.408], [9.761, 8.749, 9.744], [4.41, 7.724, 5.578], [0.564, 7.515, 6.409], [7.062, 8.324, 11.616], [9.622, 7.086, 5.781], [4.414, 2.258, 5.273], [3.232, 4.327, 10.313], [9.606, 0.498, 11.41], [1.221, 1.483, 8.895], [6.127, 2.892, 8.448], [3.434, 6.524, 6.059], [8.103, 5.396, 14.089], [3.928, 3.719, 7.396], [5.436, 10.142, 5.665], [4.317, 1.161, 7.614], [8.194, 6.815, 6.533], [3.628, 3.622, 5.807], [8.135, 2.38, 7.124], [6.015, 4.28, 12.88], [0.884, 2.815, 6.391], [3.536, 6.479, 7.669], [10.105, 1.324, 8.975], [1.424, 10.497, 6.47], [8.848, 4.271, 8.637], [2.868, 0.084, 5.734], [5.616, 8.594, 6.228], [9.927, 3.244, 10.734], [0.703, 9.109, 6.152], [6.762, 6.842, 12.198], [1.867, 5.686, 14.82], [5.009, 10.385, 10.005], [10.112, 3.799, 6.303], [3.879, 2.922, 9.781], [3.129, 6.395, 9.23], [1.507, 2.741, 7.908], [4.284, 5.592, 10.141], [8.605, 8.67, 12.033], [4.858, 10.299, 11.63], [2.722, 7.775, 10.012], [1.33, 6.551, 17.858], [7.053, 8.576, 19.593], [10.014, 0.563, 22.197], [8.266, 9.947, 21.91], [9.987, 0.576, 20.16], [6.514, 9.625, 23.722], [8.265, 7.223, 21.718], [8.262, 1.973, 21.711], [8.412, 6.953, 19.368], [8.507, 1.629, 18.138], [7.042, 10.268, 17.526], [4.763, 8.477, 23.299], [10.122, 6.132, 20.078], [7.721, 2.111, 13.06], [1.263, 8.479, 23.303], [1.262, 4.7, 21.913], [5.805, 2.987, 18.414], [4.763, 9.948, 21.908], [8.263, 3.224, 23.297], [6.472, 0.712, 20.096], [8.264, 4.698, 21.911], [4.164, 6.8, 14.644], [8.19, 10.421, 19.344], [3.014, 1.932, 23.666], [3.018, 7.183, 23.675], [5.447, 2.304, 15.133], [6.513, 5.812, 22.202], [0.909, 1.312, 18.271], [9.41, 1.279, 13.889], [4.412, 8.756, 16.364], [4.761, 4.7, 21.912], [6.51, 7.184, 23.67], [6.512, 1.932, 23.665], [3.134, 5.817, 20.017], [3.616, 4.919, 17.216], [4.76, 7.224, 21.715], [2.753, 0.739, 20.035], [4.761, 1.974, 21.711], [10.01, 1.931, 23.67], [1.263, 9.949, 21.91], [3.013, 0.563, 22.196], [1.26, 7.226, 21.721], [0.404, 2.357, 13.062], [1.609, 5.006, 16.648], [8.265, 8.476, 23.301], [4.656, 4.768, 18.794], [3.012, 9.625, 23.723], [1.26, 1.976, 21.713], [4.762, 3.224, 23.297], [10.015, 9.623, 23.726], [10.011, 7.181, 23.679], [0.922, 9.863, 19.246], [10.013, 5.814, 22.205], [1.589, 2.531, 19.683], [1.262, 3.226, 23.299], [6.515, 0.561, 22.195], [3.012, 5.814, 22.204], [6.731, 1.824, 16.869], [2.701, 0.283, 15.576], [5.021, 6.885, 18.072], [7.719, 0.62, 15.23], [10.035, 2.603, 17.189], [5.194, 7.953, 19.725], [4.691, 1.405, 19.407], [6.512, 4.372, 23.724], [10.127, 4.473, 16.193], [1.694, 9.477, 17.43], [0.716, 3.827, 18.471], [8.38, 6.177, 17.543], [10.012, 4.372, 23.727], [0.754, 9.757, 15.518], [3.011, 4.372, 23.727], [9.603, 8.78, 19.163], [10.388, 1.357, 15.675], [3.431, 1.979, 15.438], [1.81, 8.274, 14.815], [3.063, 2.144, 13.642], [8.02, 3.253, 16.288], [4.482, 9.699, 18.94], [3.473, 3.158, 19.482], [6.037, 2.494, 13.266], [1.904, 2.37, 12.163], [4.448, 1.161, 17.285], [1.486, 6.711, 19.617], [10.178, 10.021, 13.841], [9.515, 9.148, 16.384], [6.821, 7.99, 15.552], [6.306, 5.347, 16.14], [2.155, 3.007, 16.204], [3.551, 9.896, 17.255], [6.433, 6.028, 20.006], [8.267, 5.096, 15.967], [2.156, 8.375, 19.718], [2.593, 7.17, 12.581], [2.563, 3.993, 11.744], [5.363, 6.94, 16.078], [7.818, 9.5, 16.044]]}, "structure_after_r2SCAN": {"cell_angstrom": [10.5, 10.5, 29.0], "elements": "O Si O O O O Si O O O Si O O Si O O Si Si Si O O Si O O O Si Si O Si O O O Si O O Si Si O O Si O Si O Si O O O O Si Si O O Si O O Si O O Si O O O O O O O Si O O O Si O O O Hf O O O O O Hf O O Hf O O Hf O O O Hf O O O Hf O O O Hf O Hf O O O O O O O O O O O Hf O O Hf Hf Hf O O Hf O O Hf Hf Hf Hf Hf Hf Hf O O O Hf Hf Hf O O O O O O Hf O O O Nb O O O O O Ti Ti O Ti O O O O O Ti O Ti O O O Nb Ti", "tags": "0100100010110011011101001011001101001001100010000001001000010111011011111122122211121122122121122121112221121222221121222221212221111111211112121111111111111111111111111", "positions_angstrom": [[7.891, 5.193, 6.412], [9.379, 1.733, 10.307], [6.822, 0.282, 8.142], [1.609, 0.13, 8.092], [1.677, 1.546, 10.454], [0.536, 1.276, 5.971], [8.693, 3.921, 7.076], [8.406, 7.182, 8.113], [3.421, 9.467, 11.902], [0.491, 7.145, 8.006], [9.169, 4.598, 10.18], [7.832, 1.853, 9.935], [2.058, 3.404, 5.462], [9.74, 7.282, 9.052], [9.867, 6.061, 10.142], [6.881, 8.64, 9.981], [4.563, 2.6, 8.351], [2.436, 8.276, 11.378], [2.438, 6.611, 13.844], [7.926, 4.699, 11.183], [5.439, 8.671, 7.845], [9.89, 9.262, 11.451], [3.94, 5.146, 5.323], [1.858, 6.798, 5.733], [2.086, 5.118, 9.411], [4.308, 0.776, 6.022], [7.108, 5.252, 12.462], [0.968, 8.881, 11.512], [6.03, 9.64, 8.996], [7.02, 7.79, 5.939], [5.996, 9.289, 12.286], [5.016, 1.198, 12.166], [7.302, 1.797, 8.408], [9.709, 8.692, 9.86], [4.41, 7.724, 5.578], [0.564, 7.515, 6.409], [7.023, 8.255, 11.56], [9.622, 7.086, 5.781], [4.414, 2.258, 5.273], [3.22, 4.311, 10.308], [9.512, 0.476, 11.368], [1.221, 1.483, 8.895], [6.127, 2.892, 8.448], [3.434, 6.524, 6.059], [7.973, 5.236, 13.869], [3.928, 3.719, 7.396], [5.436, 10.142, 5.665], [4.317, 1.161, 7.614], [8.194, 6.815, 6.533], [3.628, 3.622, 5.807], [8.135, 2.38, 7.124], [5.841, 4.229, 12.676], [0.884, 2.815, 6.391], [3.536, 6.479, 7.669], [10.099, 1.324, 8.946], [1.424, 10.497, 6.47], [8.848, 4.271, 8.637], [2.868, 0.084, 5.734], [5.616, 8.594, 6.228], [9.954, 3.229, 10.719], [0.703, 9.109, 6.152], [6.64, 6.758, 12.047], [1.676, 5.302, 14.392], [4.964, 10.33, 9.986], [10.112, 3.799, 6.303], [3.858, 2.9, 9.78], [3.156, 6.364, 9.206], [1.507, 2.741, 7.908], [4.292, 5.554, 10.128], [8.536, 8.537, 12.066], [4.831, 10.202, 11.603], [2.815, 7.805, 9.865], [1.173, 6.197, 17.404], [6.824, 8.179, 19.184], [9.811, 0.132, 21.758], [8.063, 9.515, 21.471], [9.792, 0.132, 19.738], [6.311, 9.193, 23.282], [8.062, 6.792, 21.278], [8.059, 1.542, 21.271], [8.254, 6.624, 18.981], [8.362, 1.243, 17.761], [6.919, 9.868, 17.083], [4.56, 8.046, 22.86], [9.934, 5.737, 19.651], [7.636, 2.128, 12.915], [1.06, 8.048, 22.863], [1.059, 4.269, 21.473], [5.658, 2.574, 18.02], [4.56, 9.516, 21.468], [8.06, 2.793, 22.857], [6.278, 0.3, 19.658], [8.061, 4.267, 21.471], [4.002, 6.34, 14.317], [8.0, 10.022, 18.915], [2.812, 1.501, 23.227], [2.815, 6.752, 23.236], [5.275, 2.098, 14.91], [6.31, 5.381, 21.762], [0.742, 0.971, 17.922], [9.246, 1.075, 13.573], [4.286, 8.394, 15.896], [4.558, 4.268, 21.472], [6.307, 6.753, 23.23], [6.309, 1.501, 23.225], [2.928, 5.4, 19.576], [3.453, 4.42, 16.763], [4.556, 6.793, 21.276], [2.561, 0.328, 19.616], [4.558, 1.542, 21.271], [9.807, 1.5, 23.23], [1.06, 9.517, 21.47], [2.81, 0.132, 21.756], [1.057, 6.795, 21.281], [0.201, 2.344, 13.075], [1.442, 4.641, 16.224], [8.062, 8.045, 22.862], [4.525, 4.352, 18.345], [2.809, 9.194, 23.283], [1.057, 1.544, 21.273], [4.559, 2.793, 22.857], [9.812, 9.192, 23.286], [9.808, 6.75, 23.239], [0.775, 9.502, 18.839], [9.81, 5.383, 21.765], [1.441, 2.199, 19.3], [1.058, 2.795, 22.859], [6.312, 0.13, 21.755], [2.809, 5.383, 21.764], [6.631, 1.469, 16.485], [2.551, -0.028, 15.158], [4.727, 6.503, 17.647], [7.546, 0.273, 14.797], [9.911, 2.23, 16.831], [4.973, 7.544, 19.303], [4.509, 0.993, 18.99], [6.309, 3.941, 23.285], [9.974, 4.115, 15.851], [1.508, 9.155, 17.008], [0.531, 3.493, 18.149], [8.238, 5.87, 17.168], [9.81, 3.94, 23.287], [0.61, 9.399, 15.087], [2.808, 3.941, 23.287], [9.403, 8.389, 18.694], [10.191, 0.897, 15.37], [3.244, 1.694, 15.19], [1.68, 7.887, 14.484], [2.9, 1.977, 13.408], [7.918, 2.874, 15.906], [4.286, 9.293, 18.496], [3.333, 2.764, 19.07], [5.934, 2.452, 13.116], [1.677, 2.452, 12.091], [4.245, 0.774, 16.9], [1.301, 6.304, 19.17], [10.166, 9.804, 13.322], [9.347, 8.723, 15.825], [6.66, 7.58, 15.159], [6.151, 4.944, 15.907], [1.821, 2.575, 15.921], [3.396, 9.498, 16.806], [6.186, 5.607, 19.552], [8.141, 4.766, 15.662], [1.969, 7.971, 19.291], [2.538, 6.912, 12.259], [2.504, 4.011, 11.726], [5.215, 6.539, 15.712], [7.649, 9.118, 15.565]]}, "run_times": ["melt and quench of 2 cells with the learned potential PET-MAD, 64 runs (169 atoms): 2,472 to 5,498 s each on 4 vCPUs (AMD EPYC, Intel Xeon).", "r²SCAN relaxation, 127 runs (169 atoms): 113 to 826 s each on 16 vCPUs (AMD EPYC, Intel Xeon).", "HSE06 single point, 4 runs (169 atoms): 507 to 950 s each on 16 vCPUs (AMD EPYC, Intel Xeon)."]}